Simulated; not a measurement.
{"material": "NbO on 3C-SiC(001)", "family": "contacts to silicon carbide", "design": {"semiconductor": "3C-SiC", "face": "(001)", "contact": "NbO"}, "name": "NbO on 3C-SiC(001)", "semiconductor": "3C-SiC", "semiconductor_face": "(001)", "contact": "NbO", "contact_structure": "relaxed from COD 1010410", "contact_space_group": "Pm-3m", "spin": "none, so any magnetic order is left out", "terminating_element": null, "segregated_element": null, "method": "Periodic cells of alternating semiconductor and contact, each with two interfaces and its own orientation of the contact, which takes the strain. The learned potential PET-MAD chose each cell's endings and arrangement. Our DFT code then relaxed all but the semiconductor's middle in r²SCAN (PAW, 480 eV). A barrier joins r²SCAN's Fermi level to the bulk's HSE06 band edges through the electrostatic potential in that middle, with spin–orbit coupling in the valence edge. It and the interface energy are means of the cell's two interfaces. The interface energy is against the bulk semiconductor and the strained contact, whose strain energy is the learned potential's, at the chemical potentials given, which are in the middle of any range that is left free, and against the pure element for any added atoms. That with no reservoir has each cell at the potentials that favour it least, of those that the two crystals allow. A relaxation has settled once its forces are under 0.12 eV/Å and the next step promises under 0.03 eV, or once they are under 0.35 eV/Å and two steps have gained under 0.03 eV.", "check_against_measurements": {"summary": "This method failed its comparison with measurements on such contacts. Against 8 published barriers of cleanly laid or reacted contacts on bare 6H-SiC, it was 0.39 eV off (root mean square), and 0.18 eV too high on average. Seven more, on oxygen-covered 3C-SiC, were 0.71 eV too low. Over all 15, the difference between two contacts was 0.51 eV off, which is worse than the 0.41 eV of predicting none, and had the right sign in only 12 of 23 pairs that differ by 0.2 eV or more. Most compounds, and interface energies, are unchecked. The calculated gaps are 0.11 to 0.14 eV under the measured ones in Hara's thesis (Kyoto University). So these values are this method's, and aren't known to be a real contact's.", "properties": {}}, "notes": ["every interface is clean and at 0 K; the search lets the outer 3 to 4 Å of each crystal mix, which for a reactive metal can take up most or all of the contact, as that may be only 11 Å thick", "the search is short and can miss the lowest arrangement, and the barriers have no image lowering or band bending", "the k-mesh is shifted to leave out the zone's centre, so states at a band's very edge aren't sampled; a negative barrier means that the Fermi level lies in the band, and its size is rough", "VASP supplied the band edges' small steps from the k-mesh to the true extrema, and the spin–orbit shift"], "caution": "Some of these results are doubtful; see the notes after them.", "electron_barrier_eV": -0.25, "hole_barrier_eV": 2.47, "hse06_band_gap_eV": 2.22, "interface_energy_J_per_m2": -0.52, "interface_energy_with_no_reservoir_J_per_m2": 2.6, "values_are": "means over the cells", "cells_without_a_result": 0, "barrier_standard_error_eV": 0.55, "barrier_standard_error_is": "from the difference between a cell's two interfaces", "chemical_potentials_against_the_elements_eV": {"Si": -0.36, "C": -0.36, "Nb": -2.22, "O": -2.22}, "cells": [{"contact_face": "(100)", "contact_strains_percent": [3.2, 3.2], "area_angstrom2": 37.9, "formula": "C40Nb19O25Si44", "electron_barrier_eV": -0.25, "hole_barrier_eV": 2.47, "interface_energy_J_per_m2": -0.52, "rough_electron_barriers_at_the_semiconductors_upper_and_lower_faces_from_the_field_in_its_middle_eV": [0.3, -0.8], "k_mesh": [4, 4, 1], "largest_force_eV_per_angstrom": 0.18, "relaxation_settled": true, "thickest_mixed_layer_angstrom": 0.0, "contact_atoms": 44, "contact_atoms_over_3.6_angstrom_from_the_semiconductors": 31, "structure_from_the_learned_potential": {"lattice_angstrom": [[6.157, 0.0, 0.0], [0.0, 6.157, 0.0], [-1.526, 3.059, 38.515]], "species": ["O", "Nb", "O", "Nb", "Nb", "Nb", "O", "Nb", "O", "O", "O", "O", "Si", "Si", "Si", "Si", "C", "C", "C", "C", "Si", "Si", "Si", "Si", "C", "C", "C", "C", "Si", "Si", "Si", "Si", "C", "C", "C", "C", "Si", "Si", "Si", "Si", "C", "C", "C", "C", "Si", "Si", "Si", "Si", "C", "C", "C", "C", "Si", "Si", "Si", "Si", "C", "C", "C", "C", "Si", "Si", "Si", "Si", "C", "C", "C", "C", "Si", "Si", "Si", "Si", "C", "C", "C", "C", "Si", "Si", "Si", "Si", "C", "C", "C", "C", "Si", "Si", "Si", "Si", "C", "C", "C", "C", "Si", "Si", "Si", "Si", "O", "O", "Nb", "O", "O", "O", "O", "Nb", "Nb", "Nb", "Nb", "Nb", "O", "O", "O", "O", "O", "O", "Nb", "Nb", "Nb", "Nb", "Nb", "Nb", "O", "O", "O", "O", "O", "O", "Nb", "Nb"], "cartesian_positions_angstrom": [[3.078, 0.013, -13.982], [1.672, 4.504, -13.957], [6.152, 3.09, -13.938], [1.672, 1.677, -13.96], [4.483, 4.504, -13.955], [4.486, 1.677, -13.955], [0.005, 0.014, -14.084], [3.075, 3.089, -12.05], [1.664, 1.581, -11.843], [1.661, 4.595, -11.84], [4.488, 4.594, -11.837], [4.486, 1.58, -11.84], [1.134, 1.518, -10.276], [1.134, 4.649, -10.272], [5.018, 1.518, -10.274], [5.019, 4.65, -10.271], [1.541, 3.083, -9.298], [4.616, 3.084, -9.296], [1.54, 0.006, -9.272], [4.615, 0.006, -9.271], [3.078, 3.082, -8.205], [3.078, 0.004, -8.203], [6.157, 3.083, -8.134], [6.157, 0.005, -8.118], [3.078, 4.62, -7.113], [3.077, 1.544, -7.113], [6.156, 4.62, -7.07], [6.157, 1.547, -7.069], [1.552, 4.618, -5.986], [4.605, 4.618, -5.985], [4.604, 1.543, -5.986], [1.552, 1.543, -5.985], [1.542, 0.002, -4.91], [1.543, 3.081, -4.908], [4.614, 0.002, -4.91], [4.614, 3.08, -4.908], [3.079, 3.079, -3.81], [3.079, 0.0, -3.81], [6.157, 3.079, -3.81], [6.157, 0.0, -3.81], [3.079, 4.618, -2.721], [3.079, 1.539, -2.721], [6.157, 4.618, -2.721], [6.157, 1.539, -2.721], [4.618, 1.539, -1.633], [4.618, 4.618, -1.633], [1.539, 1.539, -1.633], [1.539, 4.618, -1.633], [4.618, 3.079, -0.544], [4.618, 0.0, -0.544], [1.539, 3.079, -0.544], [1.539, 0.0, -0.544], [0.0, 0.0, 0.544], [0.0, 3.079, 0.544], [3.079, 0.0, 0.544], [3.079, 3.079, 0.544], [0.0, 1.539, 1.633], [0.0, 4.618, 1.633], [3.079, 1.539, 1.633], [3.079, 4.618, 1.633], [1.539, 4.618, 2.721], [1.539, 1.539, 2.721], [4.618, 4.618, 2.721], [4.618, 1.539, 2.721], [1.539, 0.0, 3.81], [1.539, 3.079, 3.81], [4.618, 0.0, 3.81], [4.618, 3.079, 3.81], [3.08, 3.077, 4.896], [3.08, -0.002, 4.898], [6.157, 3.077, 4.896], [6.157, -0.002, 4.898], [6.156, 1.54, 5.99], [6.156, 4.614, 5.99], [3.08, 1.54, 5.99], [3.081, 4.614, 5.99], [1.54, 1.54, 7.073], [1.54, 4.608, 7.072], [4.619, 4.61, 7.08], [4.619, 1.538, 7.079], [1.54, -0.005, 8.151], [4.618, -0.004, 8.168], [1.54, 3.074, 8.181], [4.618, 3.074, 8.188], [0.013, 6.151, 9.236], [3.067, 6.152, 9.237], [0.005, 3.072, 9.272], [3.076, 3.072, 9.273], [0.019, 1.508, 10.349], [0.019, 4.638, 10.35], [3.062, 1.508, 10.35], [3.061, 4.638, 10.351], [4.618, 4.723, 11.382], [4.619, 1.415, 11.386], [1.539, 1.546, 11.468], [1.539, 4.604, 11.473], [4.619, 3.073, 12.103], [1.54, 3.074, 12.122], [1.548, 0.001, 14.045], [3.124, 4.612, 14.097], [3.117, 1.536, 14.097], [6.123, 4.61, 14.098], [6.129, 1.536, 14.098], [4.623, 3.078, 14.238], [0.083, 4.691, 16.086], [0.083, 1.456, 16.089], [3.009, 1.462, 16.09], [3.012, 4.687, 16.088], [1.544, 3.073, 16.197], [4.623, 6.152, 16.201], [0.008, 4.618, 18.247], [3.083, 1.535, 18.249], [0.011, 1.532, 18.251], [3.086, 4.615, 18.248], [1.548, -0.005, 18.149], [4.629, 3.075, 18.329], [-0.089, 4.516, 20.329], [3.186, 1.632, 20.33], [-0.083, 1.629, 20.332], [3.188, 4.515, 20.33], [4.628, -0.006, 20.335], [1.547, 3.073, 20.337], [0.002, 4.612, 22.447], [3.096, 1.535, 22.449], [0.001, 1.533, 22.449], [3.097, 4.61, 22.45], [1.552, -0.004, 22.559], [4.63, 3.072, 22.236]]}, "structure_relaxed_in_r2scan": {"lattice_angstrom": [[6.157, 0.0, 0.0], [0.0, 6.157, 0.0], [-1.536, 3.077, 38.424]], "species": ["O", "Nb", "O", "Nb", "Nb", "Nb", "O", "Nb", "O", "O", "O", "O", "Si", "Si", "Si", "Si", "C", "C", "C", "C", "Si", "Si", "Si", "Si", "C", "C", "C", "C", "Si", "Si", "Si", "Si", "C", "C", "C", "C", "Si", "Si", "Si", "Si", "C", "C", "C", "C", "Si", "Si", "Si", "Si", "C", "C", "C", "C", "Si", "Si", "Si", "Si", "C", "C", "C", "C", "Si", "Si", "Si", "Si", "C", "C", "C", "C", "Si", "Si", "Si", "Si", "C", "C", "C", "C", "Si", "Si", "Si", "Si", "C", "C", "C", "C", "Si", "Si", "Si", "Si", "C", "C", "C", "C", "Si", "Si", "Si", "Si", "O", "O", "Nb", "O", "O", "O", "O", "Nb", "Nb", "Nb", "Nb", "Nb", "O", "O", "O", "O", "O", "O", "Nb", "Nb", "Nb", "Nb", "Nb", "Nb", "O", "O", "O", "O", "O", "O", "Nb", "Nb"], "cartesian_positions_angstrom": [[3.079, 0.0, -13.968], [1.675, 4.488, -13.982], [6.157, 3.079, -13.928], [1.675, 1.67, -13.982], [4.482, 4.488, -13.982], [4.482, 1.67, -13.982], [0.0, 0.001, -14.085], [3.079, 3.079, -12.095], [1.676, 1.566, -11.831], [1.676, 4.592, -11.831], [4.482, 4.592, -11.83], [4.482, 1.566, -11.83], [1.148, 1.51, -10.284], [1.149, 4.647, -10.284], [5.009, 1.511, -10.283], [5.009, 4.647, -10.283], [1.551, 3.079, -9.301], [4.605, 3.079, -9.3], [1.55, 0.0, -9.266], [4.607, 0.0, -9.266], [3.078, 3.079, -8.214], [3.078, 0.001, -8.208], [6.157, 3.079, -8.156], [6.157, 0.0, -8.137], [3.079, 4.617, -7.11], [3.079, 1.541, -7.109], [6.158, 4.614, -7.073], [6.157, 1.543, -7.073], [1.554, 4.614, -5.992], [4.603, 4.615, -5.993], [4.604, 1.542, -5.992], [1.553, 1.542, -5.992], [1.541, -0.0, -4.91], [1.542, 3.078, -4.906], [4.616, -0.0, -4.91], [4.616, 3.078, -4.906], [3.079, 3.079, -3.81], [3.079, 0.0, -3.81], [6.157, 3.079, -3.81], [6.157, 0.0, -3.81], [3.079, 4.618, -2.721], [3.079, 1.539, -2.721], [6.157, 4.618, -2.721], [6.157, 1.539, -2.721], [4.618, 1.539, -1.633], [4.618, 4.618, -1.633], [1.539, 1.539, -1.633], [1.539, 4.618, -1.633], [4.618, 3.079, -0.544], [4.618, 0.0, -0.544], [1.539, 3.079, -0.544], [1.539, 0.0, -0.544], [0.0, 0.0, 0.544], [0.0, 3.079, 0.544], [3.079, 0.0, 0.544], [3.079, 3.079, 0.544], [0.0, 1.539, 1.633], [0.0, 4.618, 1.633], [3.079, 1.539, 1.633], [3.079, 4.618, 1.633], [1.539, 4.618, 2.721], [1.539, 1.539, 2.721], [4.618, 4.618, 2.721], [4.618, 1.539, 2.721], [1.539, 0.0, 3.81], [1.539, 3.079, 3.81], [4.618, 0.0, 3.81], [4.618, 3.079, 3.81], [3.08, 3.081, 4.906], [3.079, -0.002, 4.908], [6.155, 3.081, 4.906], [6.157, -0.002, 4.909], [6.156, 1.542, 5.991], [6.156, 4.616, 5.998], [3.081, 1.541, 5.988], [3.08, 4.616, 5.995], [1.541, 1.544, 7.082], [1.541, 4.62, 7.088], [4.617, 4.617, 7.098], [4.617, 1.542, 7.092], [1.541, 0.006, 8.159], [4.619, 0.004, 8.178], [1.538, 3.079, 8.173], [4.623, 3.076, 8.192], [0.019, 6.158, 9.259], [3.063, 6.157, 9.26], [0.012, 3.082, 9.289], [3.07, 3.082, 9.282], [0.025, 1.521, 10.354], [0.025, 4.64, 10.359], [3.058, 1.525, 10.352], [3.058, 4.636, 10.358], [4.62, 4.702, 11.37], [4.62, 1.462, 11.367], [1.542, 1.545, 11.522], [1.542, 4.612, 11.525], [4.615, 3.081, 12.074], [1.544, 3.078, 12.147], [1.541, 0.001, 13.892], [3.125, 4.616, 14.057], [3.126, 1.54, 14.057], [6.112, 4.616, 14.057], [6.112, 1.54, 14.057], [4.619, 3.078, 14.199], [0.036, 4.652, 16.032], [0.035, 1.504, 16.033], [3.047, 1.503, 16.033], [3.047, 4.653, 16.033], [1.541, 3.078, 16.121], [4.62, 6.157, 16.14], [0.003, 4.613, 18.164], [3.081, 1.542, 18.164], [0.003, 1.542, 18.164], [3.081, 4.613, 18.164], [1.542, -0.001, 18.155], [4.621, 3.078, 18.199], [-0.08, 4.538, 20.236], [3.166, 1.618, 20.236], [-0.08, 1.617, 20.236], [3.165, 4.537, 20.236], [4.621, -0.001, 20.219], [1.542, 3.077, 20.225], [-0.0, 4.621, 22.337], [3.085, 1.533, 22.337], [-0.0, 1.534, 22.337], [3.085, 4.621, 22.337], [1.543, -0.001, 22.492], [4.621, 3.077, 22.156]]}}], "notes_on_the_results": {"notes": ["at electron barriers under 0.02 eV the Fermi level is inside r²SCAN's own conduction band, whose electrons may hold the barrier up", "a negative interface energy may mean that the two crystals gain by reacting, or may come from where a free chemical potential was put in its range. The barrier is that of the arrangements found, and another search could give a different one", "the search could add or remove atoms at the chemical potentials given, as if from a reservoir, and the interface energy includes what that gained; had the two crystals been their only source, with pure elements left over, the same cells would give 2.60 J/m², or less if those elements reacted in turn"]}, "run_times": ["structure search with the learned potential PET-MAD (128 atoms): 616 s on 16 vCPUs (AMD EPYC).", "r²SCAN relaxation in our DFT code (128 atoms): 132 s on 16 vCPUs (AMD EPYC).", "r²SCAN single point in our DFT code (128 atoms): 212 s on 16 vCPUs (AMD EPYC)."]}